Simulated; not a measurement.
{"material": "Sn(100) on C(111) (diamond structure)", "family": "metal films on covalent crystals", "design": {"metal": "Sn(100)", "substrate": "diamond(111)"}, "interface": "Sn(100) on C(111) (diamond structure)", "metal_structure": "β-tin", "model": "A clean film on a clean face, at 0 K. It is strained to a common cell with at least six of its atoms to a layer, and never to a smaller one or a multiple of that, even where the two lattices match, so it usually meets the face at many different sites. The work of adhesion is the work to part them, or twice the metal's surface energy if that is less. The contact angle follows from it by the Young–Dupré equation.", "method": "r²SCAN+rVV10 with PAW at 450 eV, in the DFT code. The learned potential PET-MAD searched for the face's reconstruction and the film's placing, and DFT relaxed the lowest that it found, with the ceramic's lower half held and the film's outer layers rigid. There is no dipole correction. The ceramic's surface energy is for a slab 32 Å thick, with four times the layers of the one under the film and all its atoms free, by r²SCAN+rVV10, with its own PAW datasets and a smooth cutoff centred on 450 eV, with a dipole correction and 0.05 eV of smearing. A slab half as thick gives the same within 1%. Each material's crystal, the ceramic's surface energy, the metal's and an insulator's band edges were calculated once beforehand, and aren't among this design's timed runs. The crystals and edges are from the DFT code, and a surface energy whose method isn't given above is from the DFT code.", "check_against_measurements": {"summary": "This method failed its check. The work of adhesion was compared with published wetting, mostly read at second hand. Nearly all is of liquid drops, whose works were divided by 0.78, the median ratio of the liquids' measured tensions to the calculated surface energies. On 27 pairs, changes were 0.65 J/m² off, where 0.45 was allowed and predicting none gives 0.61, and the values were 0.7 J/m² too high on average, perhaps because the measured faces were oxidised. Changes of metal on one crystal were 0.44 off, against 0.70, and changes of crystal 0.92, against 0.36. The angle was not scored, and the height and the barrier are unchecked. Only six of the listed crystals were compared, and no film of Sb, Bi or a compound.", "properties": {}}, "caution": "Some of these results are doubtful; see the notes after them.", "work_of_adhesion_J_per_m2": 0.55, "work_to_part_J_per_m2": 0.55, "work_to_part_before_sides_relax_J_per_m2": 0.67, "work_to_part_by_PET_MAD_J_per_m2": 0.06, "given_back_as_sides_relax_J_per_m2": {"film": 0.06, "ceramic": 0.06}, "contact_angle_degrees": 94, "metal_surface_energy_J_per_m2": 0.59, "ceramic_surface_energy_mean_of_both_faces_J_per_m2": 4.15, "first_layer_above_highest_ceramic_atom_angstrom": 2.81, "first_layer_to_nearest_ceramic_atom": {"Sn–C": {"least_angstrom": 2.55, "mean_angstrom": 3.05, "film_atoms": 6, "film_atoms_near_the_least": 2, "near_means_within_angstrom": 0.35}}, "in_the_top_angstrom_of_a_cell_of_the_bare_face": "4 C", "area_angstrom2": 54.8, "film_principal_strains": [0.0353, -0.0465], "angle_as_laid_between_film_shortest_in_plane_bond_and_face_shortest_repeat_degrees": 0.0, "k_mesh": [4, 3, 1], "electron_barrier_with_HSE06_edges_eV": 3.87, "ceramic_HSE06_gap_on_its_mesh_eV": 5.34, "barrier_range_over_the_middle_atoms_eV": 0.27, "barrier_definition": "The bulk's HSE06 conduction edge, lined up on the electrostatic potential at the slab's middle atoms, less the slab's r²SCAN+rVV10 Fermi level. The range is the span of those atoms' line-ups. That span is between single sites of a thin, relaxed slab, and isn't the mean's error. In 173 test designs the innermost atoms alone moved the mean by at most about 0.25 eV.", "bulk_HSE06_and_r2SCAN_edges_seconds_on_16_CPUs": 7, "structure_relaxed_by_PET_MAD": {"cell_angstrom": [[6.29, 2.179, 0.0], [-0.0, 8.715, 0.0], [0.0, 0.0, 29.875]], "elements": ["C", "C", "C", "C", "C", "C", "C", "C", "C", "C", "C", "C", "C", "C", "C", "C", "C", "C", "C", "C", "C", "C", "C", "C", "C", "C", "C", "C", "C", "C", "C", "C", "C", "C", "C", "C", "C", "C", "C", "C", "C", "C", "C", "C", "C", "C", "C", "C", "C", "C", "C", "C", "C", "C", "C", "C", "C", "C", "C", "C", "C", "C", "C", "C", "C", "C", "C", "C", "C", "C", "C", "C", "C", "C", "C", "C", "C", "C", "C", "C", "Sn", "Sn", "Sn", "Sn", "Sn", "Sn", "Sn", "Sn", "Sn", "Sn", "Sn", "Sn", "Sn", "Sn", "Sn", "Sn", "Sn", "Sn", "Sn", "Sn", "Sn", "Sn", "Sn", "Sn"], "positions_angstrom": [[3.088, 1.123, 5.502], [4.346, 3.302, 5.502], [5.604, 5.48, 5.502], [0.572, 5.48, 5.502], [1.83, 7.659, 5.502], [5.7, 9.783, 6.195], [0.668, 1.068, 6.195], [1.926, 3.247, 6.195], [3.184, 5.425, 6.195], [4.442, 7.604, 6.195], [1.863, 9.094, 5.5], [3.121, 2.557, 5.5], [4.379, 4.736, 5.5], [5.637, 6.915, 5.5], [0.605, 6.915, 5.5], [4.274, 9.154, 6.2], [5.532, 2.618, 6.2], [0.5, 2.618, 6.2], [1.758, 4.796, 6.2], [3.016, 6.975, 6.2], [1.195, 0.762, 7.734], [2.453, 2.941, 7.734], [3.711, 5.12, 7.734], [4.969, 7.299, 7.734], [6.227, 9.478, 7.734], [3.811, 9.421, 7.754], [5.069, 2.884, 7.754], [0.037, 2.884, 7.754], [1.295, 5.063, 7.754], [2.553, 7.242, 7.754], [0.0, 0.0, 8.259], [1.258, 2.179, 8.259], [2.516, 4.358, 8.259], [3.774, 6.537, 8.259], [5.032, 8.715, 8.259], [2.516, 8.715, 8.259], [3.774, 2.179, 8.259], [5.032, 4.358, 8.259], [-0.0, 4.358, 8.259], [1.258, 6.537, 8.259], [-0.003, 0.002, 9.91], [1.256, 2.18, 9.913], [2.514, 4.359, 9.912], [3.771, 6.538, 9.911], [5.029, 8.717, 9.909], [2.507, 8.72, 9.742], [3.766, 2.184, 9.742], [5.025, 4.363, 9.744], [-0.007, 4.362, 9.744], [1.25, 6.541, 9.743], [2.568, 1.422, 10.316], [3.829, 3.601, 10.313], [5.087, 5.78, 10.313], [0.053, 5.78, 10.31], [1.309, 7.958, 10.31], [4.981, 10.197, 10.335], [6.243, 3.659, 10.338], [1.211, 3.66, 10.34], [2.466, 5.84, 10.338], [3.723, 8.018, 10.337], [1.914, 1.798, 12.669], [3.144, 3.99, 12.576], [4.402, 6.166, 12.572], [5.662, 8.346, 12.562], [0.636, 8.35, 12.58], [4.491, 1.76, 11.862], [5.755, 3.939, 11.868], [0.725, 3.942, 11.869], [1.98, 6.123, 11.864], [3.237, 8.3, 11.86], [0.638, 1.07, 12.574], [1.916, 3.276, 12.583], [3.169, 5.446, 12.57], [4.42, 7.616, 12.576], [5.668, 9.786, 12.573], [3.068, 1.133, 11.846], [4.332, 3.307, 11.857], [5.592, 5.486, 11.861], [0.56, 5.488, 11.857], [1.817, 7.667, 11.856], [6.305, 10.179, 15.285], [8.394, 8.012, 15.673], [10.512, 14.521, 15.748], [8.418, 12.426, 15.119], [10.472, 10.191, 15.576], [6.314, 14.495, 15.777], [9.634, 11.121, 18.396], [5.432, 6.773, 18.53], [7.563, 13.279, 18.448], [7.24, 9.243, 18.368], [9.343, 15.78, 18.508], [11.449, 13.561, 18.454], [6.605, 9.895, 21.442], [8.702, 7.716, 21.442], [10.798, 14.252, 21.442], [8.177, 12.618, 21.442], [10.274, 10.44, 21.442], [6.081, 14.797, 21.442], [9.75, 10.984, 24.375], [5.557, 6.626, 24.375], [7.653, 13.163, 24.375], [7.129, 9.35, 24.375], [9.226, 15.887, 24.375], [11.322, 13.708, 24.375]]}, "structure_relaxed_by_DFT": {"cell_angstrom": [[6.29, 2.179, 0.0], [-0.0, 8.715, 0.0], [0.0, 0.0, 29.875]], "elements": ["C", "C", "C", "C", "C", "C", "C", "C", "C", "C", "C", "C", "C", "C", "C", "C", "C", "C", "C", "C", "C", "C", "C", "C", "C", "C", "C", "C", "C", "C", "C", "C", "C", "C", "C", "C", "C", "C", "C", "C", "C", "C", "C", "C", "C", "C", "C", "C", "C", "C", "C", "C", "C", "C", "C", "C", "C", "C", "C", "C", "C", "C", "C", "C", "C", "C", "C", "C", "C", "C", "C", "C", "C", "C", "C", "C", "C", "C", "C", "C", "Sn", "Sn", "Sn", "Sn", "Sn", "Sn", "Sn", "Sn", "Sn", "Sn", "Sn", "Sn", "Sn", "Sn", "Sn", "Sn", "Sn", "Sn", "Sn", "Sn", "Sn", "Sn", "Sn", "Sn"], "positions_angstrom": [[3.088, 1.123, 5.502], [4.346, 3.302, 5.502], [5.604, 5.48, 5.502], [0.572, 5.48, 5.502], [1.83, 7.659, 5.502], [5.7, 9.783, 6.195], [0.668, 1.068, 6.195], [1.926, 3.247, 6.195], [3.184, 5.425, 6.195], [4.442, 7.604, 6.195], [1.863, 9.094, 5.5], [3.121, 2.557, 5.5], [4.379, 4.736, 5.5], [5.637, 6.915, 5.5], [0.605, 6.915, 5.5], [4.274, 9.154, 6.2], [5.532, 2.618, 6.2], [0.5, 2.618, 6.2], [1.758, 4.796, 6.2], [3.016, 6.975, 6.2], [1.195, 0.762, 7.734], [2.453, 2.941, 7.734], [3.711, 5.12, 7.734], [4.969, 7.299, 7.734], [6.227, 9.478, 7.734], [3.811, 9.421, 7.754], [5.069, 2.884, 7.754], [0.037, 2.884, 7.754], [1.295, 5.063, 7.754], [2.553, 7.242, 7.754], [0.0, 0.0, 8.259], [1.258, 2.179, 8.259], [2.516, 4.358, 8.259], [3.774, 6.537, 8.259], [5.032, 8.715, 8.259], [2.516, 8.715, 8.259], [3.774, 2.179, 8.259], [5.032, 4.358, 8.259], [0.0, 4.358, 8.259], [1.258, 6.537, 8.259], [-0.002, 0.002, 9.905], [1.256, 2.18, 9.908], [2.514, 4.359, 9.908], [3.771, 6.538, 9.907], [5.029, 8.717, 9.905], [2.509, 8.72, 9.738], [3.766, 2.184, 9.739], [5.025, 4.363, 9.742], [-0.007, 4.361, 9.742], [1.252, 6.539, 9.739], [2.57, 1.422, 10.318], [3.831, 3.6, 10.316], [5.088, 5.78, 10.318], [0.056, 5.777, 10.313], [1.315, 7.956, 10.313], [4.979, 10.198, 10.337], [6.24, 3.662, 10.339], [1.207, 3.659, 10.341], [2.464, 5.839, 10.34], [3.723, 8.019, 10.34], [1.917, 1.794, 12.648], [3.146, 3.983, 12.578], [4.399, 6.164, 12.573], [5.669, 8.358, 12.549], [0.64, 8.354, 12.56], [4.5, 1.755, 11.854], [5.761, 3.934, 11.862], [0.734, 3.936, 11.866], [1.992, 6.118, 11.855], [3.25, 8.293, 11.85], [0.652, 1.058, 12.558], [1.929, 3.268, 12.576], [3.174, 5.446, 12.591], [4.417, 7.623, 12.623], [5.684, 9.779, 12.562], [3.076, 1.128, 11.841], [4.336, 3.303, 11.851], [5.594, 5.485, 11.86], [0.567, 5.486, 11.852], [1.827, 7.664, 11.844], [6.344, 10.167, 15.429], [8.436, 7.99, 15.539], [10.562, 14.519, 15.612], [8.426, 12.411, 15.171], [10.487, 10.195, 15.346], [6.32, 14.552, 15.675], [9.586, 11.157, 18.22], [5.379, 6.827, 18.375], [7.512, 13.329, 18.346], [7.307, 9.165, 18.306], [9.392, 15.701, 18.338], [11.508, 13.519, 18.324], [6.628, 9.881, 21.277], [8.724, 7.702, 21.277], [10.821, 14.239, 21.277], [8.2, 12.605, 21.277], [10.297, 10.426, 21.277], [6.104, 14.784, 21.277], [9.773, 10.971, 24.21], [5.58, 6.613, 24.21], [7.676, 13.15, 24.21], [7.152, 9.337, 24.21], [9.249, 15.873, 24.21], [11.345, 13.694, 24.21]]}, "notes_on_the_results": {"warnings": ["The film lies on a thinner slab than the surface energy is for, and wasn't tried on a thicker one."]}, "run_times": ["search of a film's placings with PET-MAD (104 atoms): 60 s on 16 vCPUs (Intel Xeon).", "r²SCAN+rVV10 relaxation of a slab, 5 runs (24 to 104 atoms): 64 to 226 s each on 16 vCPUs (AMD EPYC).", "r²SCAN+rVV10 levels of a slab (104 atoms): 75 s on 16 vCPUs (Intel Xeon)."]}